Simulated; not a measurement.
{"formula": "TiPd2Pt", "space_group": "Cmcm", "property": "relaxed structure and formation energy", "method": {"name": "r²SCAN", "program": "dft", "known_error": "On alloys and other crystals with few anions or none in our tests, it missed measured formation enthalpies by 0.05 eV per atom and volumes by 1.5% on average. Its competing phases and elements may have used any of our builds. Put on one zero, their energies agreed within 0.13 meV per atom in nine of ten, but about one magnetic run in fifty ended in another state."}, "notes": ["A learned potential took the relaxation's first steps, and DFT finished it. No distortion of lower symmetry was looked for, except any that an order of spins or orbitals brings, so the crystal may be unstable against one.", "The values with spin–orbit coupling rest on a further run, with no atom moved. All the others leave it out.", "The hull is built from a list of measured and predicted phases of these elements, in the same method. Most of those were relaxed by a learned potential and then loosely by DFT, which in a few left the potential's cell as it was.", "In our tests the cohesive energies of 22 transition metals missed by 0.4 eV per atom on average, and a compound carries its elements' errors in proportion.", "The states at the Fermi level are averaged over about 0.1 eV.", "The formation energy is relative to ω-Ti (lower in r²SCAN than its usual form), fcc Pd (ferromagnetic in r²SCAN, unlike the real metal; the moments lower that metal by about 10 meV per Pd atom) and fcc Pt."], "caution": "Some of these results are doubtful; see the notes after them.", "structure": {"cell": {"a": 5.505, "b": 9.643, "c": 4.48}, "sites": [["Ti", "4c", 0, 0.1712, 0.25], ["Pd", "8g", 0.2486, 0.9188, 0.25], ["Pt", "4c", 0, 0.6695, 0.25]], "relaxed_in": "r²SCAN", "before_relaxation": {"source": "a calculated one from the Alexandria database", "space_group": "Cmcm", "cell": {"a": 5.551, "b": 9.719, "c": 4.514}, "sites": [["Ti", "4c", 0, 0.1709, 0.25], ["Pd", "8g", 0.2486, 0.9185, 0.25], ["Pt", "4c", 0, 0.6696, 0.25]]}}, "values": {"formation_energy_eV_per_atom": -0.758, "energy_above_hull_meV_per_atom": 16, "cohesive_energy_eV_per_atom": 5.4, "band_gap_eV": 0.0, "states_at_fermi_level_per_eV_per_atom": 0.3, "unenhanced_sommerfeld_coefficient_mJ_per_K2_per_mol_of_atoms": 0.71, "density_g_per_cm3": 12.73, "volume_Å3_per_atom": 14.86, "magnetic_order": "none", "formation_energy_with_spin_orbit_eV_per_atom": -0.748, "band_gap_with_spin_orbit_eV": 0.0, "states_at_fermi_level_with_spin_orbit_per_eV_per_atom": 0.29, "dimensions_of_bonding": 3, "is_polar": false, "nearest_neighbours_Å": {"Ti–Pt": 2.72, "Pd–Pd": 2.73}, "neighbours": {"Ti": "4 Pt (2 at 2.72 and 2 at 2.75 Å) and 8 Pd (6 at 2.76 and 2 at 2.79 Å) [anticuboctahedron]", "Pd": "4 Pd (2 at 2.73, 1 at 2.74 and 1 at 2.77 Å), 4 Ti (3 at 2.76 and 1 at 2.79 Å) and 4 Pt (3 at 2.77 and 1 at 2.79 Å) [anticuboctahedron]", "Pt": "4 Ti (2 at 2.72 and 2 at 2.75 Å) and 8 Pd (6 at 2.77 and 2 at 2.79 Å) [anticuboctahedron]"}, "shortest_distances_of_other_pairs_Å": {"Ti–Ti": 3.86, "Pt–Pt": 3.87}, "lowest_mixture_of_other_formulas": [{"formula": "Ti4Pd9Pt3", "space_group": "Pm", "share_of_atoms": 0.667, "formation_energy_eV_per_atom": -0.748, "structure_is_from": "our own calculations"}, {"formula": "Ti2Pd3Pt3", "space_group": "P6_3/mmc", "share_of_atoms": 0.333, "formation_energy_eV_per_atom": -0.826, "structure_is_from": "our own calculations"}], "energy_above_that_mixture_meV_per_atom": 16}, "notes_on_the_results": {"notes": ["Learned potentials relaxed some other structures of this formula and put them higher, and DFT didn't calculate them, so one may still be lower. The nearest is in space group P4/mmm, and is estimated to lie about 15 meV per atom higher.", "The relaxed crystal is itself among the listed phases, one from Alexandria.", "No lower state came from starting with parallel spins."]}, "run_times": {"relaxation_and_ground_state": ["The learned potential PET-MAD, first guess at the structure, which DFT may not use (8 atoms): 12 s on 4 vCPUs (AMD EPYC).", "r²SCAN single point, 5 runs (8 atoms): from 12 s (256 k-points, spin-polarised, light settings) to 35 s (768 k-points) on 4 vCPUs, summing to 1.8 min.", "r²SCAN relaxation (8 atoms, 336 k-points, 5 steps): 12 s on 16 vCPUs (Intel Xeon).", "r²SCAN single point with band energies (8 atoms, 360 k-points, bands at 311 k-points): 13 s on 16 vCPUs (Intel Xeon).", "r²SCAN single point with density of states (8 atoms, 189 k-points, 1,512-point k-mesh for the density of states): 9 s on 16 vCPUs (AMD EPYC).", "r²SCAN+SOC single point with density of states (8 atoms, 189 k-points, 1,512-point k-mesh for the density of states): 49 s on 16 vCPUs (Intel Xeon).", "Together these used 30 vCPU-minutes."]}}